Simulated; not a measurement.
{"formula": "C30H16CuN6O2", "space_group": "P-1", "property": "effective masses", "method": {"name": "r²SCAN+rVV10 without spin–orbit coupling or phonons, as the bare bands' conductivity masses, averaged over each edge's carriers at 300 K", "program": "The DFT code and BoltzTraP2 26.3.1", "known_error": "We have no test on magnets or on crystals of molecules, whose masses depend strongly on the functional, and whose real carriers often hop as small polarons."}, "notes": ["A carrier's mass is the harmonic mean over directions.", "The distance to the next band is the least at one k-point, among the states within 0.1 eV of the edge.", "A density-of-states mass is that of one band with both spins which would hold as many carriers.", "The moments are held in their order, which a real crystal may have lost at 300 K. Another order, even of nearly the same energy, can halve or double a heavy mass.", "Coordinates of k are in the reciprocal axes of the conventional cell.", "The remaining notes are on the crystal's structure and ground state.", "r²SCAN binds monovalent Cu in oxides too weakly against divalent Cu and the metal, by about 0.1 eV for each Cu atom in our test against measurement. So it makes Cu₂O unstable against CuO and Cu, though the real one is stable.", "Without a U, the gap in r²SCAN+rVV10 of a compound with moments on an open d shell can be several times too narrow.", "r²SCAN+rVV10 can choose the wrong magnetic order, or give one to a crystal that really has none."], "caution": "Some of these results are doubtful; see the notes after them.", "structure": {"cell": {"a": 6.954, "b": 7.408, "c": 11.663, "alpha": 82.3, "beta": 86.92, "gamma": 68.26}, "sites": [["Cu", "1a", 0, 0, 0], ["C", "2i", 0.0458, 0.7635, 0.6138], ["C", "2i", 0.0996, 0.9055, 0.342], ["C", "2i", 0.1276, 0.0589, 0.3901], ["C", "2i", 0.1505, 0.2187, 0.1106], ["C", "2i", 0.1852, 0.3638, 0.1622], ["C", "2i", 0.3148, 0.0312, 0.1167], ["C", "2i", 0.3148, 0.0309, 0.443], ["C", "2i", 0.3407, 0.1855, 0.4941], ["C", "2i", 0.3496, 0.2034, 0.825], ["C", "2i", 0.3733, 0.3226, 0.2174], ["C", "2i", 0.3952, 0.3395, 0.8764], ["C", "2i", 0.4129, 0.7154, 0.0696], ["C", "2i", 0.4685, 0.8591, 0.7766], ["C", "2i", 0.4813, 0.8447, 0.4505], ["C", "2i", 0.4956, 0.0105, 0.8276], ["O", "2i", 0.0192, 0.7593, 0.9418], ["N", "2i", 0.0767, 0.7777, 0.3042], ["N", "2i", 0.1926, 0.6219, 0.6146], ["N", "2i", 0.2736, 0.895, 0.0665], ["H", "2i", 0.0661, 0.5085, 0.1592], ["H", "2i", 0.2164, 0.3278, 0.4891], ["H", "2i", 0.2036, 0.2429, 0.781], ["H", "2i", 0.2854, 0.4886, 0.8755], ["H", "2i", 0.3255, 0.8872, 0.7322], ["H", "2i", 0.3673, 0.6143, 0.0292], ["H", "2i", 0.3933, 0.4374, 0.2584], ["H", "2i", 0.4649, 0.7253, 0.4126]], "relaxed_in": "r²SCAN+rVV10", "starting_structure": "a measured one from the Crystallography Open Database"}, "values": {"electron_mass_mₑ": 1.7, "electron_masses_by_direction_mₑ": {"along a": 0.68, "at 8° from the normal to the ab plane": 4.2, "at 15° from the normal to the ac plane": 43}, "electron_density_of_states_mass_mₑ": 3.5, "effective_density_of_conduction_states_at_300_K_per_cm3": 1.6e+20, "conduction_bottom_at": "zone-boundary point k = (0, 0.5, 0)", "distance_to_the_next_conduction_band_of_its_spin_eV": 1.15, "distance_to_the_conduction_bottom_of_the_other_spin_eV": 0.01, "hole_mass_mₑ": 1.9, "hole_masses_by_direction_mₑ": {"at 15° from [101]": 0.73, "at 14° from [1−10]": 6.6, "at 16° from [110]": 11}, "hole_density_of_states_mass_mₑ": 3.0, "effective_density_of_valence_states_at_300_K_per_cm3": 1.3e+20, "valence_top_at": "zone-boundary point k = (0.5, 0, 0)", "distance_to_the_next_valence_band_of_its_spin_eV": 0.27, "distance_to_the_valence_top_of_the_other_spin_eV": 0.06}, "ground_state": {"method": "r²SCAN+rVV10", "program": "dft", "energy_above_hull_meV_per_atom": 295, "magnetic_order": "ferromagnetic", "kind_of_order_is_decided_in_this_method": false}, "notes_on_the_results": {"notes": ["The gap of these bands, 0.23 eV, is well under HSE06's, 0.52, but HSE06 can overstate the gaps of such compounds, so either may be the nearer.", "The remaining notes are on the crystal's structure and ground state.", "Its volume ends 7% smaller than in the measured structure from which it began. The calculation leaves out thermal and zero-point expansion.", "The magnetic order is undecided, since the lowest states are too close to rank with confidence."]}, "run_times": {"this_property": ["r²SCAN+rVV10 single point with band energies, 6 runs (55 atoms, 96 k-points, spin-polarised): from 56 s (bands at 1 k-point) to 3.6 min (bands at 320 k-points) on 16 vCPUs, summing to 12 min.", "BoltzTraP2, band interpolation and Boltzmann transport (55 atoms, 7 bands, 570 irreducible k-points): 6 s on 4 vCPUs (AMD EPYC).", "Together these used 3.2 vCPU-hours."]}}